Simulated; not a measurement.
{"formula": "NiRuGaAl", "space_group": "F-43m", "property": "orbital make-up of the electronic states", "method": {"name": "r²SCAN, with Löwdin's projections of the states", "program": "our DFT code", "known_error": "In our tests on 61 crystals, our DFT code and VASP agreed within 0.05 eV on a centre and 1 point on a share nine times in ten, but another choice of orbitals often changes a share by 10 to 60% of itself, and typically moves a centre by 0.1 eV, or by 0.3 for an early metal's d and 0.7 for a metal's p."}, "notes": ["Our DFT code projects the states on free atoms' orbitals, made orthogonal by Löwdin's method, and our own script averages over energy, so counts and shares are approximate.", "A shell's centre is the mean energy of the middle 80% of its filled states, over all its element's atoms, and its marks are the means around their 10% and 90% points. Its count includes its share of the bonds, so a formally empty shell has one too.", "Energies are from the Fermi level, and states are counted down to −12 eV, or −17 for Ga 4s, Ga 4p and Al 3p. A shell may have gaps between its marks, so its centre is a mean and needn't be a level. Weight in a distant band can pull a mark far out, and the centre too.", "Densities of states are of both spins, and are converged to about 5%, except beside narrow peaks and in dips. Those at the Fermi level are averaged over about 0.1 eV, so beside a steep edge they take in its tail.", "The rest of the states lies in shells that aren't named, such as most elements' outer s, or in no orbital, as between the atoms. Most metals' empty p shells aren't projected on, so their neighbours' counts and shares take in part of that weight."], "caution": "The crystal's structure or ground state is in some doubt; see the notes after the results.", "values": {"filled_shells": {"Ni 3d": {"electrons_per_atom": 8.9, "centre_eV": -2.54, "lower_mark_eV": -4.1, "upper_mark_eV": -1.5}, "Ru 4d": {"electrons_per_atom": 7.7, "centre_eV": -2.84, "lower_mark_eV": -5.7, "upper_mark_eV": -1.2}, "Ga 4s": {"electrons_per_atom": 1.0, "centre_eV": -8.31, "lower_mark_eV": -10.4, "upper_mark_eV": -5.5}, "Ga 4p": {"electrons_per_atom": 2.2, "centre_eV": -4.79, "lower_mark_eV": -8.1, "upper_mark_eV": -1.8}, "Al 3p": {"electrons_per_atom": 2.1, "centre_eV": -4.8, "lower_mark_eV": -9.2, "upper_mark_eV": -1.7}}, "states_at_the_fermi_level_per_eV_per_atom": 0.42, "mean_states_per_eV_per_atom_in_ranges_from_the_fermi_level": {"−1.5 to 0 eV": 0.37, "−0.3 to 0 eV": 0.31, "0 to 0.3 eV": 0.47, "0 to 1.5 eV": 0.44}, "shares_at_the_fermi_level_percent": {"Ru 4d": 42, "Ni 3d": 33, "Ga 4p": 10, "Al 3p": 9, "Ga 4s": 1, "the rest": 6}, "states_at_the_fermi_level_per_eV_per_atom_of_its_element": {"Ni 3d": 0.55, "Ru 4d": 0.7, "Ga 4s": 0.013, "Ga 4p": 0.16, "Al 3p": 0.14}}, "structure": {"cell": {"a": 5.867}, "sites": [["Ni", "4a", 0, 0, 0], ["Ru", "4b", 0.5, 0.5, 0.5], ["Ga", "4c", 0.25, 0.25, 0.25], ["Al", "4d", 0.75, 0.75, 0.75]], "relaxed_in": "r²SCAN", "starting_structure": "a calculated one from the Alexandria database"}, "ground_state": {"method": "r²SCAN", "program": "our DFT code", "energy_above_hull_meV_per_atom": 56, "magnetic_order": "none"}, "notes_on_the_results": {"notes": ["Within 1.5 eV of the Fermi level the density of states, per eV and atom and averaged over about 0.1 eV, is highest (1.47) at the lower end of that range. Within 1.5 eV of the Fermi level it is lowest (0.16) at −0.35 eV.", "The remaining notes are on the crystal's structure and ground state.", "Another structure of this formula, one from Alexandria in space group Pmmm, lies 54 meV per atom below the crystal."]}, "run_times": {"this_property": ["Our DFT code, r²SCAN single point with density of states (4 atoms, 11×11×11 k-mesh, 19×19×19 k-mesh for the density of states): 38 s on 4 vCPUs (Intel Xeon)."]}}